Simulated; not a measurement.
{"formula": "Sr2ScUO6", "space_group": "P2_1/c", "property": "electric field gradients and quadrupole couplings", "method": {"name": "r²SCAN+U (U = 1 eV on uranium)", "program": "dft", "known_error": "In our tests on 74 crystals, none a known magnet or with a U, 83 quadrupole couplings lay typically 10% from the measured ones, but small ones can be far off, and in four salts with nearly degenerate d orbitals Fe's Mössbauer splittings were mostly 1.6 to 3 times too large."}, "notes": ["The gradients are for atoms at rest. Vzz is the tensor's principal value of largest size. A coupling is the size of eQVzz/h, for the isotope's tabulated quadrupole moment Q (Stone, IAEA, INDC(NDS)-0833, 2021). A site's number counts its element's sites in the structure's order.", "Spin–orbit coupling is left out, which can move the gradients at and beside U. In our tests it moved some heavy elements' by next to nothing, and Bi's in Bi₂Se₃ by over half.", "The gradients are those of the magnetic state, whose order, uneven filling of the orbitals or slight distortion can give a site a gradient or an asymmetry that the structure's symmetry forbids. Where it makes a site's atoms differ, the largest is given. An NQR line leaves out the hyperfine field of that order, which would split it.", "The remaining notes are on the crystal's structure and ground state.", "The ground state's moments on uranium are the spins alone, without the orbital moments that spin–orbit coupling brings. The real moments on uranium, and their order, may be quite different, or they may vanish.", "In our tests on UO₂, CeO₂ and CeF₃, the gap in r²SCAN+U was about 1 to 3 eV too narrow (against the measured gaps in Chen and Kaltsoyannis, J. Phys. Chem. C 126, 11426, 2022; Lukens et al., Chemical Science, 2023; and Itoh et al., Journal of Luminescence, 2009).", "With spin–orbit coupling a gap in r²SCAN+U is usually too narrow, so it needn't be nearer the real one than the gap without.", "r²SCAN+U can choose the wrong magnetic order, or give one to a crystal that really has none."], "caution": "Some of these results are doubtful; see the notes after them.", "values": {"sites": {"Sr": {"Vzz_1e21_V_per_m2": -4.8, "asymmetry": 0.28, "isotope": "87Sr", "quadrupole_coupling_size_MHz": 35.4, "highest_NQR_line_MHz": 5.86}, "Sc": {"Vzz_1e21_V_per_m2": 0.5, "asymmetry": 0.36, "Vzz_axis": "at 60° to its shortest bond (to O)", "isotope": "45Sc", "quadrupole_coupling_size_MHz": 2.68, "highest_NQR_line_MHz": 0.568}, "U": {"Vzz_1e21_V_per_m2": null}, "O1": {"Vzz_1e21_V_per_m2": 0.86, "asymmetry": 0.6, "isotope": "17O", "quadrupole_coupling_size_MHz": 0.529, "highest_NQR_line_MHz": 0.15}, "O2": {"Vzz_1e21_V_per_m2": 0.85, "asymmetry": 0.55, "isotope": "17O", "quadrupole_coupling_size_MHz": 0.526, "highest_NQR_line_MHz": 0.15}, "O3": {"Vzz_1e21_V_per_m2": 0.4, "asymmetry": 0.92, "isotope": "17O", "quadrupole_coupling_size_MHz": 0.249, "highest_NQR_line_MHz": 0.067}}}, "structure": {"cell": {"a": 5.85, "b": 5.916, "c": 10.137, "beta": 125.09}, "sites": [["Sr", "4e", 0.2406, 0.0366, 0.7493], ["Sc", "2a", 0, 0, 0], ["U", "2d", 0.5, 0, 0.5], ["O", "4e", 0.165, 0.2122, 0.4567], ["O", "4e", 0.2423, 0.7094, 0.4552], ["O", "4e", 0.331, 0.0242, 0.2479]], "relaxed_in": "r²SCAN+U (U = 1 eV on uranium)", "starting_structure": "a calculated one from the Alexandria database"}, "ground_state": {"method": "r²SCAN+U", "program": "dft", "energy_above_hull_meV_per_atom": 0, "magnetic_order": "ferromagnetic", "kind_of_order_is_decided_in_this_method": false}, "notes_on_the_results": {"notes": ["In 10²¹ V/m², Vzz comes out as +7.84 (asymmetry 0.46) at U. That isn't given as a value, since the f shell may be partly filled, and this calculation can't be relied on for which of its orbitals are filled.", "Where the asymmetry is near 1, Vzz's sign and axis say little.", "The remaining notes are on the crystal's structure and ground state.", "The magnetic order is undecided, since the lowest states are too close to rank with confidence.", "The gap depends on the order: in r²SCAN+U and on the same k-points, another state, with opposed spins and no net moment, has a gap that is 0.12 eV wider.", "The electrons with a U may settle in several states, and this is the lowest that a search found in this cell."]}, "run_times": {"this_property": ["r²SCAN+U single point with electric field gradients (20 atoms, 160 k-points, spin-polarised): 37 s on 16 vCPUs (AMD EPYC)."]}}